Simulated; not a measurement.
{"formula": "MnRhPtCu", "space_group": "Pmmm", "property": "magnetic ground state among collinear orders", "method": {"name": "r²SCAN", "program": "dft", "known_error": "On metals of V to Ni other than oxides and halides in our tests, it told rightly whether a magnet has a net moment or is an antiferromagnet in 82 of 96, made strong magnets' net moments 14% too large on average, and gave moments to 13 of 22 that have no magnetic order. Its competing phases and elements may have used any of our builds. Put on one zero, their energies agreed within 0.13 meV per atom in nine of ten, but about one magnetic run in fifty ended in another state."}, "notes": ["The moments are spins alone, and a site's is that within a sphere whose radius is about 0.4 of its atom's shortest bond.", "The values with spin–orbit coupling rest on a further run, with no atom moved and the spins started along c. All the others leave it out.", "Plain r²SCAN's moments in the antiferromagnetic metals that we tested were about right where the measured ones are large, but 1 to 2 μB too high where those are about 2 μB or less. Plain r²SCAN also gives moments, small or large, to many metals that have no magnetic order."], "caution": "Some of these results are doubtful; see the notes after them.", "structure": {"cell": {"a": 3.596, "b": 3.851, "c": 3.945}, "sites": [["Mn", "1a", 0, 0, 0], ["Rh", "1f", 0.5, 0.5, 0], ["Pt", "1d", 0.5, 0, 0.5], ["Cu", "1g", 0, 0.5, 0.5]], "relaxed_in": "r²SCAN", "starting_structure": "a calculated one from the Alexandria database"}, "values": {"magnetic_order": "antiferromagnetic", "kind_of_order_is_decided_in_this_method": true, "net_moment_μB_per_formula_unit": 0.0, "site_moments_μB": {"Mn": [3.87, -3.87]}, "with_spin_orbit": {"sizes_of_spin_moments_μB": {"Mn": 3.86}}, "without_it_on_the_same_k_points": {"sizes_of_spin_moments_μB": {"Mn": 3.87}}, "list_of_orders": [{"order": "the ground state's order (spins opposed in all of the Mn–Mn pairs at 3.58 Å, all at 3.86 Å and none at 3.94 Å)", "energy_meV_per_magnetic_atom": -99}, {"order": "spins opposed in none of the Mn–Mn pairs at 3.58 Å, none at 3.86 Å and all at 3.94 Å", "energy_meV_per_magnetic_atom": -96}, {"order": "spins opposed in none of the Mn–Mn pairs at 3.58 Å, all at 3.86 Å and none at 3.94 Å", "energy_meV_per_magnetic_atom": -7.1}, {"order": "parallel spins", "energy_meV_per_magnetic_atom": 0}]}, "ground_state": {"method": "r²SCAN", "program": "dft", "energy_above_hull_meV_per_atom": 55}, "notes_on_the_results": {"notes": ["By their coarse meshes of k-points, the list's energies can be several meV off.", "Spins are opposed in all of the Mn–Mn pairs at 3.60 Å and in all at 3.85 Å. The spins form alternating (110) layers, 2.6 Å apart.", "This is the lowest state found from eight collinear starts. The list's distances and energies, per Mn, are from rougher runs with fewer k-points, on the structure relaxed from parallel spins. With the two compared states relaxed and with the full k-points, this state lies 101 meV per Mn below parallel spins. The list leaves out further states, from +14.5 up."]}}